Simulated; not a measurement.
{"series": "Core levels of the products of the adsorption of BuPO3H2 on hydroxylated crystalline oxides", "what_changes": "the oxide", "about": "These values are gathered from the members' own records, and the series may have further members that aren't given here. A pair of members is compared in the methods that have both. The methods disagree on it if two put it in opposite orders, each by more than any stated margin, and it's otherwise too close to tell if one is within that margin. Signs are counted likewise. A percentage is null where the mean size is within the margin. Agreement between methods doesn't show that they're right.", "quantities": [{"quantity": "P 2p3/2 binding energy from the clean face's vacuum level, in eV", "methods_and_checks": ["Plane-wave PAW DFT in VASP 6.6.1, as the difference of total energies with and without a core hole, corrected on a surface for the hole's periodic images. Each functional takes the same structure, which r²SCAN+rVV10 in our DFT code relaxed, mostly from a learned potential's proposal. Each element's binding energies are tied to one measured line, so the functionals' agreement on their size shows little, and it's their changes between members that test them. The runs have a frozen core, and on our test molecules r²SCAN's 2p shifts of Al, Si, P and S were on average 6 to 7% larger than all-electron PySCF's, by up to 0.6 eV, and some metals' were off by as large a share or more. A small shift whose initial- and final-state parts nearly cancel can be off by a larger one. A member with unlike atoms of an element gives the sort that its note names. Unless the quantity names an element, that atom can be of another element from one member to the next, as the one that binds comes first. Outside metals each face has its own zero, its vacuum level, so a change of binding energy between faces includes that of their potentials, and spectra wouldn't show it as it stands. Members can differ in their site and coverage, and their own records have the known errors."], "members": [{"member": "hydroxylated monoclinic ZrO₂(-111), with 4.5 bridging OH per nm²", "note": "2p3/2 of P in C4H10O3P, bonded to 3 O and C; its sort is unchecked against measurements", "r²SCAN": 137.82, "HSE06": 137.92, "PBEsol": 137.56}, {"member": "hydroxylated monoclinic HfO₂(-111), with 2.3 terminal OH and 2.3 bridging OH per nm²", "note": "2p3/2 of P in C4H10O3P, bonded to 3 O and C; its sort is unchecked against measurements", "r²SCAN": 138.36, "HSE06": 138.47, "PBEsol": 138.08}], "agreement": {"margin": 0.1, "all methods": {"on_each_member's_sign": {"agree": 2, "disagree": 0}, "on_each_pair's_order": {"agree": 1, "disagree": 0}}, "HSE06 against r²SCAN": {"on_each_member's_sign": {"agree": 2, "disagree": 0}, "on_each_pair's_order": {"agree": 1, "disagree": 0}, "mean_difference": 0.105, "mean_absolute_difference_as_percent_of_the_mean_size": 0.1, "mean_absolute_difference_in_changes_between_members_as_percent_of_their_mean_size": 1.9}, "PBEsol against r²SCAN": {"on_each_member's_sign": {"agree": 2, "disagree": 0}, "on_each_pair's_order": {"agree": 1, "disagree": 0}, "mean_difference": -0.27, "mean_absolute_difference_as_percent_of_the_mean_size": 0.2, "mean_absolute_difference_in_changes_between_members_as_percent_of_their_mean_size": 3.7}}}, {"quantity": "shift from free BuPO3H2's P bonded to 3 O and C, in eV", "methods_and_checks": ["Plane-wave PAW DFT in VASP 6.6.1, as the difference of total energies with and without a core hole, corrected on a surface for the hole's periodic images. Each functional takes the same structure, which r²SCAN+rVV10 in our DFT code relaxed, mostly from a learned potential's proposal. Each element's binding energies are tied to one measured line, so the functionals' agreement on their size shows little, and it's their changes between members that test them. The runs have a frozen core, and on our test molecules r²SCAN's 2p shifts of Al, Si, P and S were on average 6 to 7% larger than all-electron PySCF's, by up to 0.6 eV, and some metals' were off by as large a share or more. A small shift whose initial- and final-state parts nearly cancel can be off by a larger one. A member with unlike atoms of an element gives the sort that its note names. Unless the quantity names an element, that atom can be of another element from one member to the next, as the one that binds comes first. Outside metals each face has its own zero, its vacuum level, so a change of binding energy between faces includes that of their potentials, and spectra wouldn't show it as it stands. Members can differ in their site and coverage, and their own records have the known errors."], "members": [{"member": "hydroxylated monoclinic ZrO₂(-111), with 4.5 bridging OH per nm²", "note": "2p3/2 of P in C4H10O3P, bonded to 3 O and C; counted from free BuPO3H2's P bonded to 3 O and C; its sort is unchecked against measurements", "r²SCAN": -1.44, "HSE06": -1.45, "PBEsol": -1.47}, {"member": "hydroxylated monoclinic HfO₂(-111), with 2.3 terminal OH and 2.3 bridging OH per nm²", "note": "2p3/2 of P in C4H10O3P, bonded to 3 O and C; counted from free BuPO3H2's P bonded to 3 O and C; its sort is unchecked against measurements", "r²SCAN": -0.89, "HSE06": -0.9, "PBEsol": -0.95}], "agreement": {"margin": 0.1, "all methods": {"on_each_member's_sign": {"agree": 2, "disagree": 0}, "on_each_pair's_order": {"agree": 1, "disagree": 0}}, "HSE06 against r²SCAN": {"on_each_member's_sign": {"agree": 2, "disagree": 0}, "on_each_pair's_order": {"agree": 1, "disagree": 0}, "mean_difference": -0.01, "mean_absolute_difference_as_percent_of_the_mean_size": 0.9, "mean_absolute_difference_in_changes_between_members_as_percent_of_their_mean_size": 0.0}, "PBEsol against r²SCAN": {"on_each_member's_sign": {"agree": 2, "disagree": 0}, "on_each_pair's_order": {"agree": 1, "disagree": 0}, "mean_difference": -0.045, "mean_absolute_difference_as_percent_of_the_mean_size": 3.9, "mean_absolute_difference_in_changes_between_members_as_percent_of_their_mean_size": 5.5}}}, {"quantity": "O 1s binding energy from the clean face's vacuum level, in eV", "methods_and_checks": ["Plane-wave PAW DFT in VASP 6.6.1, as the difference of total energies with and without a core hole, corrected on a surface for the hole's periodic images. Each functional takes the same structure, which r²SCAN+rVV10 in our DFT code relaxed, mostly from a learned potential's proposal. Each element's binding energies are tied to one measured line, so the functionals' agreement on their size shows little, and it's their changes between members that test them. The runs have a frozen core, and on our test molecules r²SCAN's 2p shifts of Al, Si, P and S were on average 6 to 7% larger than all-electron PySCF's, by up to 0.6 eV, and some metals' were off by as large a share or more. A small shift whose initial- and final-state parts nearly cancel can be off by a larger one. A member with unlike atoms of an element gives the sort that its note names. Unless the quantity names an element, that atom can be of another element from one member to the next, as the one that binds comes first. Outside metals each face has its own zero, its vacuum level, so a change of binding energy between faces includes that of their potentials, and spectra wouldn't show it as it stands. Members can differ in their site and coverage, and their own records have the known errors."], "members": [{"member": "hydroxylated monoclinic ZrO₂(-111), with 4.5 bridging OH per nm²", "note": "1s of O in C4H10O3P, bonded to P, and to Zr of the surface; its sort is unchecked against measurements", "r²SCAN": 536.0, "HSE06": 535.97, "PBEsol": 536.04}, {"member": "hydroxylated monoclinic HfO₂(-111), with 2.3 terminal OH and 2.3 bridging OH per nm²", "note": "1s of O in C4H10O3P, bonded to P, and to Hf of the surface; its sort is unchecked against measurements", "r²SCAN": 536.34, "HSE06": 536.32, "PBEsol": 536.37}], "agreement": {"margin": 0.1, "all methods": {"on_each_member's_sign": {"agree": 2, "disagree": 0}, "on_each_pair's_order": {"agree": 1, "disagree": 0}}, "HSE06 against r²SCAN": {"on_each_member's_sign": {"agree": 2, "disagree": 0}, "on_each_pair's_order": {"agree": 1, "disagree": 0}, "mean_difference": -0.025, "mean_absolute_difference_as_percent_of_the_mean_size": 0.0, "mean_absolute_difference_in_changes_between_members_as_percent_of_their_mean_size": 2.9}, "PBEsol against r²SCAN": {"on_each_member's_sign": {"agree": 2, "disagree": 0}, "on_each_pair's_order": {"agree": 1, "disagree": 0}, "mean_difference": 0.035, "mean_absolute_difference_as_percent_of_the_mean_size": 0.0, "mean_absolute_difference_in_changes_between_members_as_percent_of_their_mean_size": 2.9}}}, {"quantity": "shift from free BuPO3H2's O bonded to P, in eV", "methods_and_checks": ["Plane-wave PAW DFT in VASP 6.6.1, as the difference of total energies with and without a core hole, corrected on a surface for the hole's periodic images. Each functional takes the same structure, which r²SCAN+rVV10 in our DFT code relaxed, mostly from a learned potential's proposal. Each element's binding energies are tied to one measured line, so the functionals' agreement on their size shows little, and it's their changes between members that test them. The runs have a frozen core, and on our test molecules r²SCAN's 2p shifts of Al, Si, P and S were on average 6 to 7% larger than all-electron PySCF's, by up to 0.6 eV, and some metals' were off by as large a share or more. A small shift whose initial- and final-state parts nearly cancel can be off by a larger one. A member with unlike atoms of an element gives the sort that its note names. Unless the quantity names an element, that atom can be of another element from one member to the next, as the one that binds comes first. Outside metals each face has its own zero, its vacuum level, so a change of binding energy between faces includes that of their potentials, and spectra wouldn't show it as it stands. Members can differ in their site and coverage, and their own records have the known errors."], "members": [{"member": "hydroxylated monoclinic ZrO₂(-111), with 4.5 bridging OH per nm²", "note": "1s of O in C4H10O3P, bonded to P, and to Zr of the surface; counted from free BuPO3H2's O bonded to P; its sort is unchecked against measurements", "r²SCAN": -0.72, "HSE06": -0.73, "PBEsol": -0.78}, {"member": "hydroxylated monoclinic HfO₂(-111), with 2.3 terminal OH and 2.3 bridging OH per nm²", "note": "1s of O in C4H10O3P, bonded to P, and to Hf of the surface; counted from free BuPO3H2's O bonded to P; its sort is unchecked against measurements", "r²SCAN": -0.38, "HSE06": -0.39, "PBEsol": -0.45}], "agreement": {"margin": 0.1, "all methods": {"on_each_member's_sign": {"agree": 2, "disagree": 0}, "on_each_pair's_order": {"agree": 1, "disagree": 0}}, "HSE06 against r²SCAN": {"on_each_member's_sign": {"agree": 2, "disagree": 0}, "on_each_pair's_order": {"agree": 1, "disagree": 0}, "mean_difference": -0.01, "mean_absolute_difference_as_percent_of_the_mean_size": 1.8, "mean_absolute_difference_in_changes_between_members_as_percent_of_their_mean_size": 0.0}, "PBEsol against r²SCAN": {"on_each_member's_sign": {"agree": 2, "disagree": 0}, "on_each_pair's_order": {"agree": 1, "disagree": 0}, "mean_difference": -0.065, "mean_absolute_difference_as_percent_of_the_mean_size": 11.8, "mean_absolute_difference_in_changes_between_members_as_percent_of_their_mean_size": 2.9}}}, {"quantity": "C 1s binding energy from the clean face's vacuum level, in eV", "methods_and_checks": ["Plane-wave PAW DFT in VASP 6.6.1, as the difference of total energies with and without a core hole, corrected on a surface for the hole's periodic images. Each functional takes the same structure, which r²SCAN+rVV10 in our DFT code relaxed, mostly from a learned potential's proposal. Each element's binding energies are tied to one measured line, so the functionals' agreement on their size shows little, and it's their changes between members that test them. The runs have a frozen core, and on our test molecules r²SCAN's 2p shifts of Al, Si, P and S were on average 6 to 7% larger than all-electron PySCF's, by up to 0.6 eV, and some metals' were off by as large a share or more. A small shift whose initial- and final-state parts nearly cancel can be off by a larger one. A member with unlike atoms of an element gives the sort that its note names. Unless the quantity names an element, that atom can be of another element from one member to the next, as the one that binds comes first. Outside metals each face has its own zero, its vacuum level, so a change of binding energy between faces includes that of their potentials, and spectra wouldn't show it as it stands. Members can differ in their site and coverage, and their own records have the known errors."], "members": [{"member": "hydroxylated monoclinic ZrO₂(-111), with 4.5 bridging OH per nm²", "note": "1s of C in C4H10O3P, bonded to 2 H, C and P; its sort is unchecked against measurements", "r²SCAN": 289.84, "HSE06": 289.91, "PBEsol": 289.88}, {"member": "hydroxylated monoclinic HfO₂(-111), with 2.3 terminal OH and 2.3 bridging OH per nm²", "note": "1s of C in C4H10O3P, bonded to 2 H, C and P; its sort is unchecked against measurements", "r²SCAN": 290.26, "HSE06": 290.33, "PBEsol": 290.28}], "agreement": {"margin": 0.1, "all methods": {"on_each_member's_sign": {"agree": 2, "disagree": 0}, "on_each_pair's_order": {"agree": 1, "disagree": 0}}, "HSE06 against r²SCAN": {"on_each_member's_sign": {"agree": 2, "disagree": 0}, "on_each_pair's_order": {"agree": 1, "disagree": 0}, "mean_difference": 0.07, "mean_absolute_difference_as_percent_of_the_mean_size": 0.0, "mean_absolute_difference_in_changes_between_members_as_percent_of_their_mean_size": 0.0}, "PBEsol against r²SCAN": {"on_each_member's_sign": {"agree": 2, "disagree": 0}, "on_each_pair's_order": {"agree": 1, "disagree": 0}, "mean_difference": 0.03, "mean_absolute_difference_as_percent_of_the_mean_size": 0.0, "mean_absolute_difference_in_changes_between_members_as_percent_of_their_mean_size": 4.8}}}, {"quantity": "shift from free BuPO3H2's C bonded to 2 H, C and P, in eV", "methods_and_checks": ["Plane-wave PAW DFT in VASP 6.6.1, as the difference of total energies with and without a core hole, corrected on a surface for the hole's periodic images. Each functional takes the same structure, which r²SCAN+rVV10 in our DFT code relaxed, mostly from a learned potential's proposal. Each element's binding energies are tied to one measured line, so the functionals' agreement on their size shows little, and it's their changes between members that test them. The runs have a frozen core, and on our test molecules r²SCAN's 2p shifts of Al, Si, P and S were on average 6 to 7% larger than all-electron PySCF's, by up to 0.6 eV, and some metals' were off by as large a share or more. A small shift whose initial- and final-state parts nearly cancel can be off by a larger one. A member with unlike atoms of an element gives the sort that its note names. Unless the quantity names an element, that atom can be of another element from one member to the next, as the one that binds comes first. Outside metals each face has its own zero, its vacuum level, so a change of binding energy between faces includes that of their potentials, and spectra wouldn't show it as it stands. Members can differ in their site and coverage, and their own records have the known errors."], "members": [{"member": "hydroxylated monoclinic ZrO₂(-111), with 4.5 bridging OH per nm²", "note": "1s of C in C4H10O3P, bonded to 2 H, C and P; counted from free BuPO3H2's C bonded to 2 H, C and P; its sort is unchecked against measurements", "r²SCAN": -1.01, "HSE06": -1.01, "PBEsol": -1.04}, {"member": "hydroxylated monoclinic HfO₂(-111), with 2.3 terminal OH and 2.3 bridging OH per nm²", "note": "1s of C in C4H10O3P, bonded to 2 H, C and P; counted from free BuPO3H2's C bonded to 2 H, C and P; its sort is unchecked against measurements", "r²SCAN": -0.59, "HSE06": -0.58, "PBEsol": -0.63}], "agreement": {"margin": 0.1, "all methods": {"on_each_member's_sign": {"agree": 2, "disagree": 0}, "on_each_pair's_order": {"agree": 1, "disagree": 0}}, "HSE06 against r²SCAN": {"on_each_member's_sign": {"agree": 2, "disagree": 0}, "on_each_pair's_order": {"agree": 1, "disagree": 0}, "mean_difference": 0.005, "mean_absolute_difference_as_percent_of_the_mean_size": 0.6, "mean_absolute_difference_in_changes_between_members_as_percent_of_their_mean_size": 2.4}, "PBEsol against r²SCAN": {"on_each_member's_sign": {"agree": 2, "disagree": 0}, "on_each_pair's_order": {"agree": 1, "disagree": 0}, "mean_difference": -0.035, "mean_absolute_difference_as_percent_of_the_mean_size": 4.4, "mean_absolute_difference_in_changes_between_members_as_percent_of_their_mean_size": 2.4}}}, {"quantity": "shift from free BuPO3H2's O bonded to H and P, in eV", "methods_and_checks": ["Plane-wave PAW DFT in VASP 6.6.1, as the difference of total energies with and without a core hole, corrected on a surface for the hole's periodic images. Each functional takes the same structure, which r²SCAN+rVV10 in our DFT code relaxed, mostly from a learned potential's proposal. Each element's binding energies are tied to one measured line, so the functionals' agreement on their size shows little, and it's their changes between members that test them. The runs have a frozen core, and on our test molecules r²SCAN's 2p shifts of Al, Si, P and S were on average 6 to 7% larger than all-electron PySCF's, by up to 0.6 eV, and some metals' were off by as large a share or more. A small shift whose initial- and final-state parts nearly cancel can be off by a larger one. A member with unlike atoms of an element gives the sort that its note names. Unless the quantity names an element, that atom can be of another element from one member to the next, as the one that binds comes first. Outside metals each face has its own zero, its vacuum level, so a change of binding energy between faces includes that of their potentials, and spectra wouldn't show it as it stands. Members can differ in their site and coverage, and their own records have the known errors."], "members": [{"member": "hydroxylated monoclinic ZrO₂(-111), with 4.5 bridging OH per nm²", "note": "1s of O in C4H10O3P, bonded to H and P, and to Zr of the surface; counted from free BuPO3H2's O bonded to H and P; its sort is unchecked against measurements", "r²SCAN": -1.9, "HSE06": -1.9, "PBEsol": -1.94}, {"member": "hydroxylated monoclinic HfO₂(-111), with 2.3 terminal OH and 2.3 bridging OH per nm²", "note": "1s of O in C4H10O3P, bonded to H and P; counted from free BuPO3H2's O bonded to H and P; its sort is unchecked against measurements", "r²SCAN": -1.67, "HSE06": -1.65, "PBEsol": -1.71}], "agreement": {"margin": 0.1, "all methods": {"on_each_member's_sign": {"agree": 2, "disagree": 0}, "on_each_pair's_order": {"agree": 1, "disagree": 0}}, "HSE06 against r²SCAN": {"on_each_member's_sign": {"agree": 2, "disagree": 0}, "on_each_pair's_order": {"agree": 1, "disagree": 0}, "mean_difference": 0.01, "mean_absolute_difference_as_percent_of_the_mean_size": 0.6, "mean_absolute_difference_in_changes_between_members_as_percent_of_their_mean_size": 8.7}, "PBEsol against r²SCAN": {"on_each_member's_sign": {"agree": 2, "disagree": 0}, "on_each_pair's_order": {"agree": 1, "disagree": 0}, "mean_difference": -0.04, "mean_absolute_difference_as_percent_of_the_mean_size": 2.2, "mean_absolute_difference_in_changes_between_members_as_percent_of_their_mean_size": 0.0}}}, {"quantity": "shift from free BuPO3H2's C bonded to 2 H and 2 C, in eV", "methods_and_checks": ["Plane-wave PAW DFT in VASP 6.6.1, as the difference of total energies with and without a core hole, corrected on a surface for the hole's periodic images. Each functional takes the same structure, which r²SCAN+rVV10 in our DFT code relaxed, mostly from a learned potential's proposal. Each element's binding energies are tied to one measured line, so the functionals' agreement on their size shows little, and it's their changes between members that test them. The runs have a frozen core, and on our test molecules r²SCAN's 2p shifts of Al, Si, P and S were on average 6 to 7% larger than all-electron PySCF's, by up to 0.6 eV, and some metals' were off by as large a share or more. A small shift whose initial- and final-state parts nearly cancel can be off by a larger one. A member with unlike atoms of an element gives the sort that its note names. Unless the quantity names an element, that atom can be of another element from one member to the next, as the one that binds comes first. Outside metals each face has its own zero, its vacuum level, so a change of binding energy between faces includes that of their potentials, and spectra wouldn't show it as it stands. Members can differ in their site and coverage, and their own records have the known errors."], "members": [{"member": "hydroxylated monoclinic ZrO₂(-111), with 4.5 bridging OH per nm²", "note": "1s of C in C4H10O3P, bonded to 2 H and 2 C; counted from free BuPO3H2's C bonded to 2 H and 2 C (the mean of 2 such atoms, at 290.74 eV in r²SCAN, which lie from 290.71 to 290.77); its sort is unchecked against measurements", "r²SCAN": -0.81, "HSE06": -0.81, "PBEsol": -0.84}, {"member": "hydroxylated monoclinic HfO₂(-111), with 2.3 terminal OH and 2.3 bridging OH per nm²", "note": "1s of C in C4H10O3P, bonded to 2 H and 2 C; counted from free BuPO3H2's C bonded to 2 H and 2 C (the mean of 2 such atoms, at 290.74 eV in r²SCAN, which lie from 290.71 to 290.77); its sort is unchecked against measurements", "r²SCAN": -0.27, "HSE06": -0.26, "PBEsol": -0.31}], "agreement": {"margin": 0.1, "all methods": {"on_each_member's_sign": {"agree": 2, "disagree": 0}, "on_each_pair's_order": {"agree": 1, "disagree": 0}}, "HSE06 against r²SCAN": {"on_each_member's_sign": {"agree": 2, "disagree": 0}, "on_each_pair's_order": {"agree": 1, "disagree": 0}, "mean_difference": 0.005, "mean_absolute_difference_as_percent_of_the_mean_size": 0.9, "mean_absolute_difference_in_changes_between_members_as_percent_of_their_mean_size": 1.9}, "PBEsol against r²SCAN": {"on_each_member's_sign": {"agree": 2, "disagree": 0}, "on_each_pair's_order": {"agree": 1, "disagree": 0}, "mean_difference": -0.035, "mean_absolute_difference_as_percent_of_the_mean_size": 6.5, "mean_absolute_difference_in_changes_between_members_as_percent_of_their_mean_size": 1.9}}}, {"quantity": "shift from free BuPO3H2's C bonded to 3 H and C, in eV", "methods_and_checks": ["Plane-wave PAW DFT in VASP 6.6.1, as the difference of total energies with and without a core hole, corrected on a surface for the hole's periodic images. Each functional takes the same structure, which r²SCAN+rVV10 in our DFT code relaxed, mostly from a learned potential's proposal. Each element's binding energies are tied to one measured line, so the functionals' agreement on their size shows little, and it's their changes between members that test them. The runs have a frozen core, and on our test molecules r²SCAN's 2p shifts of Al, Si, P and S were on average 6 to 7% larger than all-electron PySCF's, by up to 0.6 eV, and some metals' were off by as large a share or more. A small shift whose initial- and final-state parts nearly cancel can be off by a larger one. A member with unlike atoms of an element gives the sort that its note names. Unless the quantity names an element, that atom can be of another element from one member to the next, as the one that binds comes first. Outside metals each face has its own zero, its vacuum level, so a change of binding energy between faces includes that of their potentials, and spectra wouldn't show it as it stands. Members can differ in their site and coverage, and their own records have the known errors."], "members": [{"member": "hydroxylated monoclinic ZrO₂(-111), with 4.5 bridging OH per nm²", "note": "1s of C in C4H10O3P, bonded to 3 H and C; counted from free BuPO3H2's C bonded to 3 H and C; its sort is unchecked against measurements", "r²SCAN": -0.93, "HSE06": -0.92, "PBEsol": -0.96}, {"member": "hydroxylated monoclinic HfO₂(-111), with 2.3 terminal OH and 2.3 bridging OH per nm²", "note": "1s of C in C4H10O3P, bonded to 3 H and C; counted from free BuPO3H2's C bonded to 3 H and C; its sort is unchecked against measurements", "r²SCAN": -0.26, "HSE06": -0.24, "PBEsol": -0.31}], "agreement": {"margin": 0.1, "all methods": {"on_each_member's_sign": {"agree": 2, "disagree": 0}, "on_each_pair's_order": {"agree": 1, "disagree": 0}}, "HSE06 against r²SCAN": {"on_each_member's_sign": {"agree": 2, "disagree": 0}, "on_each_pair's_order": {"agree": 1, "disagree": 0}, "mean_difference": 0.015, "mean_absolute_difference_as_percent_of_the_mean_size": 2.5, "mean_absolute_difference_in_changes_between_members_as_percent_of_their_mean_size": 1.5}, "PBEsol against r²SCAN": {"on_each_member's_sign": {"agree": 2, "disagree": 0}, "on_each_pair's_order": {"agree": 1, "disagree": 0}, "mean_difference": -0.04, "mean_absolute_difference_as_percent_of_the_mean_size": 6.7, "mean_absolute_difference_in_changes_between_members_as_percent_of_their_mean_size": 3.0}}}, {"quantity": "shift from the substrate's own line, of a surface atom that the species has changed, in eV", "methods_and_checks": ["Plane-wave PAW DFT in VASP 6.6.1, as the difference of total energies with and without a core hole, corrected on a surface for the hole's periodic images. Each functional takes the same structure, which r²SCAN+rVV10 in our DFT code relaxed, mostly from a learned potential's proposal. Each element's binding energies are tied to one measured line, so the functionals' agreement on their size shows little, and it's their changes between members that test them. The runs have a frozen core, and on our test molecules r²SCAN's 2p shifts of Al, Si, P and S were on average 6 to 7% larger than all-electron PySCF's, by up to 0.6 eV, and some metals' were off by as large a share or more. A small shift whose initial- and final-state parts nearly cancel can be off by a larger one. A member with unlike atoms of an element gives the sort that its note names. Unless the quantity names an element, that atom can be of another element from one member to the next, as the one that binds comes first. Outside metals each face has its own zero, its vacuum level, so a change of binding energy between faces includes that of their potentials, and spectra wouldn't show it as it stands. Members can differ in their site and coverage, and their own records have the known errors."], "members": [{"member": "hydroxylated monoclinic ZrO₂(-111), with 4.5 bridging OH per nm²", "note": "3d5/2 of surface Zr bonded to 6 O, and to O of the species; the mean of 1 at -0.23 and 1 at 0.11 in r²SCAN; its sort is unchecked against measurements", "r²SCAN": -0.06, "HSE06": -0.06, "PBEsol": -0.06}, {"member": "hydroxylated monoclinic HfO₂(-111), with 2.3 terminal OH and 2.3 bridging OH per nm²", "note": "4f7/2 of surface Hf bonded to 6 O, and to O of the species; its sort is unchecked against measurements", "r²SCAN": 0.12, "HSE06": 0.13, "PBEsol": 0.11}], "agreement": {"margin": 0.1, "all methods": {"on_each_member's_sign": {"agree": 1, "disagree": 0, "too_close_to_tell": 1}, "on_each_pair's_order": {"agree": 1, "disagree": 0}}, "HSE06 against r²SCAN": {"on_each_member's_sign": {"agree": 1, "disagree": 0, "too_close_to_tell": 1}, "on_each_pair's_order": {"agree": 1, "disagree": 0}, "mean_difference": 0.005, "mean_absolute_difference_as_percent_of_the_mean_size": null, "mean_absolute_difference_in_changes_between_members_as_percent_of_their_mean_size": 5.6}, "PBEsol against r²SCAN": {"on_each_member's_sign": {"agree": 1, "disagree": 0, "too_close_to_tell": 1}, "on_each_pair's_order": {"agree": 1, "disagree": 0}, "mean_difference": -0.005, "mean_absolute_difference_as_percent_of_the_mean_size": null, "mean_absolute_difference_in_changes_between_members_as_percent_of_their_mean_size": 5.6}}}]}